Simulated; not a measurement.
{"formula": "AgCuGa2O4", "space_group": "P-6m2", "property": "point defect", "of": {"defect": "N on O's site", "site": ["O", "2g", 0, 0, 0.1763]}, "method": {"name": "r²SCAN supercell at one k-point, searched from several starting structures in PBEsol, corrected for its size, and set against HSE06's band edges", "program": "VASP 6.6.1, with our DFT code for the band edges and the permittivity, and pydefect 0.10.1 for the correction", "known_error": "Twenty-four acceptors' levels were 0.26 eV from measured ones on average, and mostly too deep; formation energies were 0.5 eV off for Schottky and Frenkel pairs, nearly all in halides, and a like calculation of neutral oxygen vacancies was 0.8 eV off."}, "notes": ["Charges from +1 to −1 were calculated, in a supercell of 96 atoms whose images lie 10.3 Å apart. There, at one mean-value k-point, away from Γ, VASP relaxed nine defect structures with PBEsol, and then, with r²SCAN, the best at each charge that the defect held. A relaxation stops, often at its first step in the second functional, once it is predicted to gain under 4 meV more in the first or 8 meV in the second, and that gain is counted. One that runs out of steps may have up to 50 meV left. The size correction (after Kumagai and Oba) uses a static permittivity of 7.6 to 11.6 by axis. Of two sites it is on the one that is lowest at a charge of −1, by 0.10 eV in PBEsol. Its other charges were started only there, and on another site its levels may differ.", "N₂ and O₂ are taken as no richer than at 1000 K and 1 bar, and all else is at 0 K.", "Only the nearest neighbours are listed, so longer bonds may be left out.", "The remaining notes are on the crystal's structure and ground state.", "r²SCAN binds monovalent Cu in oxides too weakly against divalent Cu and the metal, by about 0.1 eV for each Cu atom in our test against measurement. So it makes Cu₂O unstable against CuO and Cu, though the real one is stable.", "r²SCAN puts Cu's and Ag's filled d levels too high, so such a compound's gap is typically 0.8 to 1.5 eV too narrow, and can close."], "caution": "Some of these results are doubtful; see the notes after them.", "structure": {"cell": {"a": 2.976, "c": 11.924}, "sites": [["Ag", "1a", 0, 0, 0], ["Cu", "1d", "1/3", "2/3", 0.5], ["Ga", "2i", "2/3", "1/3", 0.2605], ["O", "2g", 0, 0, 0.1763], ["O", "2h", "1/3", "2/3", 0.3449]], "relaxed_in": "r²SCAN", "starting_structure": "a calculated one from the Open Quantum Materials Database"}, "values": {"host_band_gap_eV": 1.64, "stable_charges": [0, -1], "further_charges_may_be_stable": true, "transition_levels": [{"charges": "0/-1", "above_valence_band_eV": null, "below_conduction_band_eV": null}], "formation_energy_with_fermi_level_at_valence_band_top_eV": {"0": null, "-1": 4.29}, "formation_energy_with_fermi_level_in_mid_gap_eV": 3.47, "growth_for_these_energies": {"favours_the_defect": "most", "chemical_potentials_from_elements_at_0_K_eV": {"N": -1.03, "O": -1.44}, "in_equilibrium_with": ["the phases into which the crystal would decompose, in its place", "N₂ gas at 1000 K and 1 bar", "solid CuO from the Materials Project", "solid Ga₂O₃ from the Materials Project", "solid CuGaO₂ from the Materials Project"]}}, "ground_state": {"method": "r²SCAN", "program": "our DFT code", "energy_above_hull_meV_per_atom": 31, "magnetic_order": "none"}, "notes_on_the_results": {"notes": ["Aligned by the mean electrostatic potential, HSE06's valence-band top lies 0.78 eV below r²SCAN's, and its conduction-band bottom 0.23 eV above r²SCAN's, whose gap is 0.64 eV with the supercell's settings. Unless it is said below, a deep level stays put while those edges move, so its depth changes by that edge's shift.", "The level (0/−1) isn't settled: at a charge of 0, no state was found that holds its hole, but with a calculated band mass of 4.5 free-electron masses that would be bound too tightly for a hydrogen-like model. It isn't known whether the defect can turn positive.", "At a charge of −1, it has 3 Ga at 1.95 Å and 1 Ag at 2.03 Å, where O had 3 Ga at 1.99 Å and 1 Ag at 2.10 Å.", "These energies put the crystal 31 meV per atom above its competing phases of other formulas, so it is taken as level with them, which narrows the chemical potentials' range or fixes them.", "These further numbers aren't settled. With a calculated band mass of 4.5 free-electron masses, a hydrogen-like model would bind the hole at a charge of 0 by roughly 0.61 eV, though it doesn't hold for so tight an orbit.", "These numbers aren't settled, and are only for information. With the Fermi level at the valence-band top, the formation energy came out at 4.05 eV or less at a charge of 0. A bound isn't a run's energy, but that of the next charge with a weakly bound carrier added."]}, "run_times": {"this_property": ["Our DFT code, r²SCAN single point (8 atoms, 128 k-points): 8 s on 4 vCPUs (AMD EPYC).", "Our DFT code, HSE06 single point with band energies (8 atoms, 243 k-points, bands at 4 k-points): 70 s on 16 vCPUs (AMD EPYC).", "Our DFT code, r²SCAN single point with band energies (8 atoms, 300 k-points, bands at 4 k-points): 6 s on 4 vCPUs (AMD EPYC).", "Our DFT code, r²SCAN DFPT Γ-point phonons, permittivity and Born charges with their ground state (8 atoms, 363 k-points, further k-points of its own for the field's response): 34 s on 16 vCPUs (AMD EPYC).", "pydefect, finite-size charge corrections, 8 runs: 2 to 3 s each on 4 vCPUs (AMD EPYC), summing to 23 s.", "Its runs, timed or not, include those on the perfect crystal, and any on an element, but not those behind its hull of competing phases."]}}